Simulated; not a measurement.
{"formula": "MgGa2Ge2", "space_group": "P-3m1", "property": "optical response and colour of a metal", "method": {"name": "r²SCAN", "program": "dft", "known_error": "In our tests on 21 metals, its reflectance near 633 nm missed the measured one by 4 percentage points in the median, but by 19 to 28 in copper, TiN and AuAl₂, and in an earlier test by 38 in VN."}, "notes": ["The spectrum is that of independent particles, without local fields or spin–orbit coupling. The free electrons' damping isn't calculated, but taken as 0.1 eV. The transitions between bands are smeared by 0.1 eV, and their lifetimes, which would smooth peaks and dips, are left out.", "A reflectance is a flat surface's at normal incidence, and the colour is that of its mirror reflection in daylight. They and ε are means over polarisations. The film is free-standing and has that mean ε, and the sunlight is AM1.5G. The sphere is far smaller than the wavelength, and a value for a range is a mean over photon energy.", "The lowest plasmon is taken as the first energy at which ε₁ rises through zero with an ε₂ under 2, or under 5 if that zero is sharp. The strongest peak of energy loss can lie far higher. Over 8 eV ε₁ often grazes zero, so the plasmon can be many eV wide, and another zero could have counted. Its energy hasn't been tested against measurement."], "structure": {"cell": {"a": 4.089, "c": 6.915}, "sites": [["Mg", "1a", 0, 0, 0], ["Ga", "2d", "1/3", "2/3", 0.3649], ["Ge", "2d", "1/3", "2/3", 0.7604]], "relaxed_in": "r²SCAN", "starting_structure": "a calculated one from the Alexandria database"}, "values": {"unscreened_plasma_energy_of_free_electrons_eV": 3.85, "least_unscreened_plasma_energy_over_polarisations_eV": 3.12, "polarisation_of_plasmon_and_onset": "across c", "lowest_plasmon_eV": 14.78, "interband_onset_eV": null, "reflectance_percent": {"450 nm": 64, "550 nm": 59, "633 nm": 53, "650 nm": 52}, "permittivity_at_633_nm": {"ε1": 24, "ε2": 25}, "interband_ε2": {"0.5 eV": 19, "0.75 eV": 15, "1 eV": 14, "1.25 eV": 17, "1.5 eV": 17, "2 eV": 26, "3 eV": 26, "5 eV": 7.1}, "colour_CIELAB": {"L*": 81, "a*": -1, "b*": -5, "C*": 5}, "sunlight_absorbed_by_an_opaque_piece_percent": 46, "daylight_through_a_10_nm_film_percent": 11, "width_of_hyperbolic_range_eV": 0.0, "absorption_of_a_small_sphere_in_water_um2_per_um3": {"400 to 700 nm": 6.8, "700 to 1350 nm": 3.8}, "mean_interband_ε2_from_800_to_2500_nm": 16}, "ground_state": {"method": "r²SCAN", "program": "dft", "energy_above_hull_meV_per_atom": 78, "magnetic_order": "none"}, "notes_on_the_results": {"notes": ["The free electrons' plasma energy is 3.85 eV (4.2 across c and 3.1 along c). The plasmon is given for light polarised across c, where the crystal conducts best. That polarisation's ε₁ first rises through zero at 0.88 eV, but with an ε₂ of 16 that is too damped to count as a plasmon. The lowest zero that is sharp, or has little loss, is the plasmon at 14.78 eV.", "Up to 8 eV, the mean ε₂ of the transitions between bands has a local peak of 39 at 2.6 eV. For light polarised across c, the ε₂ of the transitions between bands is already over 1 at 0.3 eV, the lowest energy that is looked at, so no onset is given. A clear window, in which it stays under 1 just above the plasmon, is looked for only where the plasmon lies under 5 eV.", "At 633 nm, by axis, ε is 25 + 17i across c and 22 + 41i along c. Depending on the polarisation, it reflects 49% across c and 60% along c, a contrast of 11 points.", "Between 0.5 and 5 eV, a small sphere of it in water absorbs with its most prominent peak at 0.88 eV, where its cross-section for each volume is 4.5 μm² per μm³ and ε is −0.20 + 16i for the polarisation that absorbs most. By 5 eV that cross-section has risen further, to 42. The sphere's plasmon needs ε₁ near −3.5 and a small ε₂.", "From 0.58 eV to 0.88 eV, ε₁ is negative for one polarisation and positive for another, and that is the widest of several such stretches. But to count as hyperbolic it has to be larger in size than ε₂ in both, and no such range is 0.05 eV wide. Within that stretch it comes nearest at 0.69 eV, where ε is −14 + 21i across c and 11 + 17i along c."]}, "run_times": {"this_property": ["r²SCAN single point with independent-particle optics (5 atoms, 756 k-points, 63 bands, k·p interpolation between the k-points): 32 s on 4 vCPUs (AMD EPYC)."]}}